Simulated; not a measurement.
{"formula": "CuFe3Cr8S16", "space_group": "R3m", "property": "magnetic ground state among collinear orders", "method": {"name": "r²SCAN", "program": "dft", "known_error": "On metals of V to Ni other than oxides and halides in our tests, it told rightly whether a magnet has a net moment or is an antiferromagnet in 82 of 96, made strong magnets' net moments 14% too large on average, and gave moments to 13 of 22 that have no magnetic order. Its competing phases and elements may have used any of our builds. Put on one zero, their energies agreed within 0.13 meV per atom in nine of ten, but about one magnetic run in fifty ended in another state."}, "notes": ["The moments are spins alone, and a site's is that within a sphere whose radius is about 0.4 of its atom's shortest bond.", "A label such as Fe1 counts that element's sites, in the structure's order.", "The polarisation is averaged over about 0.1 eV.", "Without a U, r²SCAN can turn an insulating sulfide or selenide with moments into a metal, as r²SCAN did GaV₄S₈ in our tests, though most such metals had no gap in HSE06 either.", "r²SCAN can give a metal moments that are too large, or that the real one lacks, and can choose the wrong order."], "caution": "Some of these results are doubtful; see the notes after them.", "values": {"magnetic_order": "ferrimagnetic", "kind_of_order_is_decided_in_this_method": true, "net_moment_μB_per_formula_unit": 11.0, "magnetisation_T": 0.26, "site_moments_μB": {"Cu": -0.1, "Fe1": -3.4, "Fe2": -3.23, "Fe3": -3.37, "Cr1": 2.72, "Cr2": 2.71, "Cr3": 2.71, "Cr4": 2.71, "S1": -0.12, "S2": -0.11, "S3": -0.13, "S4": -0.11, "S5": -0.13, "S6": -0.12, "S7": -0.12, "S8": -0.11}, "spin_polarisation_at_fermi_level_percent": 100, "whole_band_gap_of_the_insulating_spin_eV": 1.02, "list_of_orders": [{"order": "the ground state's order (spins opposed in none of the Cr1–Cr3 pairs at 3.44 Å, none of the Cr4–Cr4 pairs at 3.50 Å, all of the Cr3–Fe3 pairs at 4.12 Å and all of the Cr2–Fe2 pairs at 4.14 Å)", "energy_meV_per_magnetic_atom": -88}, {"order": "spins opposed in 1/3 of the Cr1–Cr3 pairs at 3.44 Å, none of the Cr4–Cr4 pairs at 3.50 Å, 2/3 of the Cr3–Fe3 pairs at 4.12 Å and all of the Cr2–Fe2 pairs at 4.14 Å", "energy_meV_per_magnetic_atom": -83}, {"order": "spins opposed in none of the Cr1–Cr3 pairs at 3.44 Å, 2/3 of the Cr4–Cr4 pairs at 3.50 Å, all of the Cr3–Fe3 pairs at 4.12 Å and all of the Cr2–Fe2 pairs at 4.14 Å", "energy_meV_per_magnetic_atom": -83}, {"order": "spins opposed in all of the Cr1–Cr3 pairs at 3.44 Å, none of the Cr4–Cr4 pairs at 3.50 Å, none of the Cr3–Fe3 pairs at 4.12 Å and all of the Cr2–Fe2 pairs at 4.14 Å", "energy_meV_per_magnetic_atom": -75}, {"order": "parallel spins", "energy_meV_per_magnetic_atom": 0}]}, "structure": {"cell": {"a": 7.021, "c": 34.42}, "sites": [["Cu", "3a", 0, 0, 0.0002], ["Fe", "3a", 0, 0, 0.125], ["Fe", "3a", 0, 0, 0.5], ["Fe", "3a", 0, 0, 0.6252], ["Cr", "3a", 0, 0, 0.3136], ["Cr", "3a", 0, 0, 0.8128], ["Cr", "9b", 0.1649, 0.8351, 0.3952], ["Cr", "9b", 0.1652, 0.8348, 0.8963], ["S", "3a", 0, 0, 0.1915], ["S", "3a", 0, 0, 0.4332], ["S", "3a", 0, 0, 0.6916], ["S", "3a", 0, 0, 0.9338], ["S", "9b", 0.1563, 0.8437, 0.2697], ["S", "9b", 0.1562, 0.8438, 0.7696], ["S", "9b", 0.178, 0.822, 0.5225], ["S", "9b", 0.1774, 0.8226, 0.0222]], "relaxed_in": "r²SCAN", "starting_structure": "a calculated one from the Materials Project"}, "ground_state": {"method": "r²SCAN", "program": "dft", "energy_above_hull_meV_per_atom": 2}, "notes_on_the_results": {"notes": ["By their coarse meshes of k-points, the list's energies can be several meV off.", "Spins are parallel out to 3.55 Å, and opposed in all of the Cr3–Fe3 pairs at 4.10 Å and in all of the Cr4–Fe3 pairs at 4.11 Å.", "This is the lowest state found from 69 collinear starts. The list's distances and energies, per Fe or Cr atom, are from rougher runs with fewer k-points, on the structure relaxed from parallel spins. With the two compared states relaxed and with the full k-points, this state lies 94 meV per Fe or Cr atom below parallel spins. The list leaves out further states, from −78 up.", "The Fe ions lie on a symmetry axis and, by a rough count from the net moment, may have their d level partly filled, and no run started from a Jahn–Teller distortion that alternates from ion to ion. So r²SCAN could have missed a gap that needs such a distortion, or an order of the orbitals or charges.", "It is a half-metal, with its gap in the minority spin."]}}